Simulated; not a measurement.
{"series": "A molecule breaks one of a surface atom's bonds (the etchant: HF; the proton's relay: HF; the surface: amorphous Si₂N₂O with 1.7 NH₂, 3.4 OH and 3.4 NH per nm²; the site: 2; the bond: to *N (a back bond); the atom's bonds to the solid: 3)", "what_changes": "the atom's end groups", "about": "These values are gathered from the members' own records, and the series may have further members that aren't given here. A pair of members is compared in the methods that have both. The methods disagree on it if two put it in opposite orders, each by more than any stated margin, and it's otherwise too close to tell if one is within that margin. Signs are counted likewise. A percentage is null where the mean size is within the margin. Agreement between methods doesn't show that they're right.", "quantities": [{"quantity": "the adsorption energy, in eV", "methods_and_checks": ["Plane-wave PAW DFT on slabs in VASP 6.6.1, with no zero-point terms. A learned potential proposed the structures, r²SCAN+rVV10 converged them, and any other method is a single point on those. Where 17 saddles from the same search were set against experiments, mostly for small molecules on silicon and metals, r²SCAN+rVV10's energy from the gas was off by 0.38 eV on average (70% of their mean size), and too low in 16. Against seven measured activation energies of eliminations from silanes, halodisilanes and germanes in the gas, r²SCAN+rVV10 with zero-point terms was off by 0.18 eV on average (8%), and missed our mark on the changes between like reactions (0.28 eV off, or about 100% of their mean size). On those molecules ωB97M-V (7%) and CCSD(T) (5%) met our marks. The highest step of one atom's removal didn't predict the measured activation energies of eight whole etches of Si and SiO₂, and missed our mark. Three of those, all by halogens or their atoms, had a stage for which no path to a stable product was found, and the other five were off by 0.8 eV on average (about 80%). These checks, and any counts of repeated searches, are from calculations in our DFT code, another code. The quickest 26 of 28 steps that were searched afresh in both codes had the same sort of outcome, though in one a search found only a part of the path. Their r²SCAN+rVV10 barriers and other energies differed by a mean 0.018 eV (under 2%), and by at most 0.05 eV but for two reaction energies (0.13 and 0.28 eV), whose searches probably found different products. The other 2 weren't compared. RPBE has no dispersion term, so can put a state that dispersion binds, as it does a large adsorbed molecule, far too high. The methods' agreement is therefore also counted without it."], "members": [{"member": "(NH₂)", "note": "Its own record lists a doubt.", "r²SCAN+rVV10": -1.82, "HSE06-D3(BJ)": -1.64, "rev-vdW-DF2": -1.72, "RPBE": -1.02}, {"member": "F", "note": "Its own record lists a doubt.", "r²SCAN+rVV10": -1.54, "HSE06-D3(BJ)": -1.41, "rev-vdW-DF2": -1.47, "RPBE": -0.85}], "agreement": {"margin": 0.03, "all methods but RPBE": {"on_each_member's_sign": {"agree": 2, "disagree": 0}, "on_each_pair's_order": {"agree": 1, "disagree": 0}}, "all methods": {"on_each_member's_sign": {"agree": 2, "disagree": 0}, "on_each_pair's_order": {"agree": 1, "disagree": 0}}, "HSE06-D3(BJ) against r²SCAN+rVV10": {"on_each_member's_sign": {"agree": 2, "disagree": 0}, "on_each_pair's_order": {"agree": 1, "disagree": 0}, "mean_difference": 0.155, "mean_absolute_difference_as_percent_of_the_mean_size": 9.2, "mean_absolute_difference_in_changes_between_members_as_percent_of_their_mean_size": 17.9}, "rev-vdW-DF2 against r²SCAN+rVV10": {"on_each_member's_sign": {"agree": 2, "disagree": 0}, "on_each_pair's_order": {"agree": 1, "disagree": 0}, "mean_difference": 0.085, "mean_absolute_difference_as_percent_of_the_mean_size": 5.1, "mean_absolute_difference_in_changes_between_members_as_percent_of_their_mean_size": 10.7}, "RPBE against r²SCAN+rVV10": {"on_each_member's_sign": {"agree": 2, "disagree": 0}, "on_each_pair's_order": {"agree": 1, "disagree": 0}, "mean_difference": 0.745, "mean_absolute_difference_as_percent_of_the_mean_size": 44.3, "mean_absolute_difference_in_changes_between_members_as_percent_of_their_mean_size": 39.3}}}]}